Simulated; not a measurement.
{"formula": "Eu2O2(SO4)", "space_group": "C2/c", "property": "relaxed structure and ground state", "method": {"name": "r²SCAN+D3", "program": "dft", "in_general": "The crystal is relaxed with density functional theory in a plane-wave PAW code, using r²SCAN+D3, with spin. That is r²SCAN, a meta-GGA functional, with the D3(BJ) correction for dispersion forces. DFT starts from a learned potential's guess (PET-MAD or PET-OMat) where that lies near the starting structure, and from the starting structure too where the guess goes far. A few collinear magnetic orders are tried wherever a moment survives, and the relaxation keeps the starting symmetry unless such an order lowers it. All this is at 0 K, for perfectly ordered crystals, without zero-point energy, spin–orbit coupling or a Hubbard U. D3 adds an attraction between pairs of atoms, whose strength goes by their elements and their numbers of neighbours. It is used with Becke–Johnson damping and without its three-body term. D4 has one, but its pair terms differ too, since they depend on charges and have other fitted numbers. In the binding between layers, chains or molecules, that difference outweighed the triples in about half of 38 crystals that we compared. For some elements the pairs' strength can change abruptly with the number of neighbours, which put steps of up to 75 meV per atom in the energies of their measured crystals as we scaled the cells. Such steps turned up with Cr, Mn, Fe, Co, Ni, Ge, Mo, Tc, Ru, Pd, In, Sn, W, Re, Tl and Pb, though seldom with some of them.", "caveats": ["r²SCAN can make the volume of a compound of divalent Eu 5% too small. It also binds trivalent Eu too weakly, by about 0.6 eV for each Eu atom beyond its usual error, in our test against measurement.", "The ground state's runs didn't search the filling of the open d or f shell, so a state of lower energy, perhaps with a gap, may have been missed."]}, "notes": ["r²SCAN can make the volume of a compound of divalent Eu 5% too small. It also binds trivalent Eu too weakly, by about 0.6 eV for each Eu atom beyond its usual error, in our test against measurement."], "caution": "Some of these results are doubtful; see the notes after them.", "values": {"volume_Å3_per_atom": 12.31, "density_g_per_cm3": 6.47, "formation_energy_eV_per_atom": -2.621, "band_gap_eV": 0.0, "magnetic_order": "ferromagnetic", "net_spin_moment_μB_per_formula_unit": 12.0, "largest_atomic_spin_moment_μB": 5.97}, "structure": {"cell": {"a": 13.795, "b": 4.168, "c": 8.078, "beta": 107.4}, "sites": [["Eu", "8f", 0.1681, 0.0102, 0.0835], ["S", "4e", 0, 0.4484, 0.25], ["O", "8f", 0.0009, 0.238, 0.3988], ["O", "8f", 0.0923, 0.3531, 0.7955], ["O", "8f", 0.2457, 0.4812, 0.6228]], "relaxed_in": "r²SCAN+D3", "starting_structure": "a measured one from the Crystallography Open Database", "before_relaxation": {"space_group": "C2/c", "cell": {"a": 13.67, "b": 4.193, "c": 8.139, "beta": 107.46}, "sites": [["Eu", "8f", 0.1698, 0.0046, 0.0847], ["S", "4e", 0, 0.4598, 0.25], ["O", "8f", 0.0003, 0.2309, 0.3951], ["O", "8f", 0.0925, 0.3553, 0.7958], ["O", "8f", 0.2461, 0.4889, 0.6237]]}}, "measured": ["Measured at an unlisted temperature: a = 13.670 Å, b = 4.193 Å, c = 8.139 Å and β = 107.46° (Zeitschrift für anorganische und allgemeine Chemie 628, 2171, 2002; COD 1531329). The relaxed volume is 0.4% smaller. In the measured cell, the relaxed fractional coordinates put every atom within 0.05 Å of its measured place."], "notes_on_the_results": {"notes": ["Relaxed Eu₂O₂(SO₄): space group C2/c, 18 atoms in the primitive cell, 12.31 Å³ per atom, 6.47 g/cm³", "Neighbours: Eu has 8 O at 2.29 to 2.72 Å [1 more O at 3.21 Å]. S has 4 O (2 at 1.47 and 2 at 1.49 Å). O1 has 1 S at 1.49 Å and 2 Eu at 2.56 Å. O2 has 1 S at 1.47 Å and 2 Eu at 2.66 and 2.72 Å. O3 has 4 Eu at 2.29 to 2.35 Å. The shortest Eu–Eu distance is 3.57 Å.", "Formation energy: −2.621 eV per atom, from distorted bcc Eu (space group Cmme, antiferromagnetic in r²SCAN+D3), orthorhombic S₈ (space group Fddd) and O₂ molecules.", "A moment of about 6 μB marks Eu as trivalent, or nearly so. The real trivalent ion has no moment in its ground state, since its orbital moment, which is left out here, cancels its spin. r²SCAN+D3 also puts its one empty majority-spin 4f level at or just above the Fermi level, which closes any real gap or makes it far too narrow.", "Magnetism: undecided, since the lowest states are too close to rank with confidence. One has opposed spins and no net moment, and the results here are for another, which is ferromagnetic, with a net moment of 12.00 μB per formula unit (μ₀M = 1.262 T). The moments within atomic spheres, whose radii are about 0.4 of each atom's shortest bond and so grow with it, are Eu 5.97, O3 −0.15 μB.", "This is the lowest state found from 11 collinear starts. On the structure relaxed from parallel spins, rougher runs with fewer k-points give the states these energies in meV per Eu, by the share of Eu–Eu pairs that are opposed: parallel, 0; none at 3.57 Å, none at 3.61 Å and all at 4.43 Å, +0.3; half at 3.57 Å, half at 3.61 Å and half at 4.43 Å, +12.8; all at 3.57 Å, none at 3.61 Å and none at 4.43 Å, +14.1. With the full k-points, and relaxed only where that promised a gain, the best other state lies 0.3 meV per Eu higher. The list leaves out further states, from +14.2 up.", "Band gap (r²SCAN+D3): none, or under 0.05 eV, as the valence and conduction bands touch or nearly do. They are at most 0.04 eV apart, and the search goes no further. The density of states at the Fermi level, averaged over about 0.1 eV, is 0.10 per eV per atom. Its spin polarisation is 100%, in favour of the majority spin. It is a half-metal: the minority spin has a gap of 5.02 eV, with the Fermi level 1.01 eV above the gap's lower edge. But r²SCAN puts europium's filled 4f states too high, which often closes a gap, and makes what is said of the two spins unreliable. The electrons here nearly fill whole bands, so the real crystal may well be a semiconductor."], "on_the_method": {"caveats": ["A moment of about 6 μB marks Eu as trivalent, or nearly so. The real trivalent ion has no moment in its ground state, since its orbital moment, which is left out here, cancels its spin. r²SCAN+D3 also puts its one empty majority-spin 4f level at or just above the Fermi level, which closes any real gap or makes it far too narrow.", "The density of states at the Fermi level, averaged over about 0.1 eV, is 0.10 per eV per atom. Its spin polarisation is 100%, in favour of the majority spin. It is a half-metal: the minority spin has a gap of 5.02 eV, with the Fermi level 1.01 eV above the gap's lower edge. But r²SCAN puts europium's filled 4f states too high, which often closes a gap, and makes what is said of the two spins unreliable."]}}, "run_times": {"this_calculation": ["r²SCAN+D3 single point (18 atoms, 48 k-points, spin-polarised): 15 s on 4 vCPUs (AMD EPYC).", "r²SCAN+D3 single point, 16 runs (spin-polarised): from 6 s (18 atoms, 108 k-points, light settings) to 65 s (18 atoms, 432 k-points) on 16 vCPUs, summing to 5.8 min.", "r²SCAN+D3 relaxation (18 atoms, 200 k-points, spin-polarised, 6 steps): 20 s on 16 vCPUs (AMD EPYC).", "r²SCAN+D3 single point with band energies, 3 runs (18 atoms, 432 k-points, spin-polarised): from 24 s (bands at 10 k-points) to 2.0 min (bands at 30 k-points) on 16 vCPUs, summing to 3.1 min.", "s-dftd3, D3 dispersion energies at several volumes (18 atoms): 1 s on 4 vCPUs (Intel Xeon).", "Together these used 2.5 vCPU-hours."]}}